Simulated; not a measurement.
{"formula": "Mn2FeAs2", "space_group": "Ibam", "property": "magnetic ground state among collinear orders", "method": {"name": "r²SCAN", "program": "dft", "known_error": "On metals of V to Ni other than oxides and halides in our tests, it told rightly whether a magnet has a net moment or is an antiferromagnet in 82 of 96, made strong magnets' net moments 14% too large on average, and gave moments to 13 of 22 that have no magnetic order. Its competing phases and elements may have used any of our builds. Put on one zero, their energies agreed within 0.13 meV per atom in nine of ten, but about one magnetic run in fifty ended in another state."}, "notes": ["The moments are spins alone, and a site's is that within a sphere whose radius is about 0.4 of its atom's shortest bond.", "The polarisation is averaged over about 0.1 eV.", "Moments that are too large can reverse the polarisation's sign, as they do in iron.", "r²SCAN puts the magnetic metals Cr, Fe and Co too low in energy beside many of their compounds, so one that has been made can seem unstable, most of all where that element is among its competing phases.", "In our tests r²SCAN made most magnetic metals' net moments too large, a few by over half. A weak moment can be several times too large, and even a large one may not be real.", "r²SCAN's large moments on Mn made several metals' volumes over 5% too large in our tests."], "caution": "Some of these results are doubtful; see the notes after them.", "values": {"magnetic_order": "ferrimagnetic", "kind_of_order_is_decided_in_this_method": false, "net_moment_μB_per_formula_unit": 6.0, "magnetisation_T": 0.82, "site_moments_μB": {"Mn": 4.11, "Fe": -2.59, "As": -0.05}, "spin_polarisation_at_fermi_level_percent": 79, "list_of_orders": [{"order": "the ground state's order (spins opposed in none of the Fe–Fe pairs at 2.54 Å, all of the Fe–Mn pairs at 2.77 Å, none of the Mn–Mn pairs at 3.27 Å and none at 3.82 Å)", "energy_meV_per_magnetic_atom": -107}, {"order": "spins opposed in none of the Fe–Fe pairs at 2.54 Å, half of the Fe–Mn pairs at 2.77 Å, all of the Mn–Mn pairs at 3.27 Å and none at 3.82 Å", "energy_meV_per_magnetic_atom": -103}, {"order": "spins opposed in none of the Fe–Fe pairs at 2.54 Å, all of the Fe–Mn pairs at 2.77 Å, all of the Mn–Mn pairs at 3.27 Å and half at 3.82 Å", "energy_meV_per_magnetic_atom": -92}, {"order": "spins opposed in all of the Fe–Fe pairs at 2.54 Å, half of the Fe–Mn pairs at 2.77 Å, all of the Mn–Mn pairs at 3.27 Å and none at 3.82 Å", "energy_meV_per_magnetic_atom": -26}, {"order": "parallel spins", "energy_meV_per_magnetic_atom": 0}]}, "structure": {"cell": {"a": 6.159, "b": 10.678, "c": 5.192}, "sites": [["Mn", "8j", 0.1732, 0.375, 0], ["Fe", "4a", 0, 0, 0.25], ["As", "8j", 0.2517, 0.1306, 0]], "relaxed_in": "r²SCAN", "starting_structure": "a calculated one from the Alexandria database"}, "ground_state": {"method": "r²SCAN", "program": "dft", "energy_above_hull_meV_per_atom": 44}, "notes_on_the_results": {"notes": ["By their coarse meshes of k-points, the list's energies can be several meV off.", "The magnetic order is undecided, since the lowest states are too close to rank with confidence. One of them has opposed spins and no net moment, and the values are for another. Spins are parallel out to 2.60 Å, and opposed in all of the Fe–Mn pairs at 2.74 Å and in none of the Mn–Mn pairs at 3.36 Å.", "This is the lowest state found from 24 collinear starts. The list's distances and energies, per Mn or Fe atom, are from rougher runs with fewer k-points, on the structure relaxed from parallel spins. With the two compared states relaxed and with the full k-points, this state lies 132 meV per Mn or Fe atom below parallel spins. The list leaves out further states, from −86 up."]}}